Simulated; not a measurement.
{"formula": "Pd3Ge", "space_group": "I4/mcm", "property": "relaxed structure and formation energy", "method": {"name": "r²SCAN", "program": "dft", "known_error": "On alloys and other crystals with few anions or none in our tests, it missed measured formation enthalpies by 0.05 eV per atom and volumes by 1.5% on average. Its competing phases and elements may have used one too. Put on one zero, their energies agreed within 0.13 meV per atom in nine of ten, but about one magnetic run in fifty ended in another state."}, "notes": ["A learned potential took the relaxation's first steps, and DFT finished it. No distortion of lower symmetry was looked for, except any that an order of spins or orbitals brings, so the crystal may be unstable against one.", "The hull is built from a list of measured and predicted phases of these elements, in the same method. Most of those were relaxed by a learned potential and then loosely by DFT, which in a few left the potential's cell as it was.", "In our tests the cohesive energies of 22 transition metals missed by 0.4 eV per atom on average, and a compound carries its elements' errors in proportion.", "The states at the Fermi level are averaged over about 0.1 eV.", "A label such as Pd1 counts that element's sites, in the structure's order.", "The formation energy is relative to fcc Pd (ferromagnetic in r²SCAN, unlike the real metal; the moments lower it by about 10 meV per atom) and diamond Ge."], "values": {"formation_energy_eV_per_atom": -0.418, "energy_above_hull_meV_per_atom": 21, "cohesive_energy_eV_per_atom": 4.46, "band_gap_eV": 0.0, "states_at_fermi_level_per_eV_per_atom": 0.15, "unenhanced_sommerfeld_coefficient_mJ_per_K2_per_mol_of_atoms": 0.34, "density_g_per_cm3": 10.93, "volume_Å3_per_atom": 14.89, "magnetic_order": "none", "dimensions_of_bonding": 3, "is_polar": false, "nearest_neighbours_Å": {"Pd–Ge": 2.48}, "neighbours": {"Pd1": "4 Ge at 2.72 Å and 8 Pd at 2.82 Å [distorted cuboctahedron]", "Pd2": "4 Ge (2 at 2.48 and 2 at 3.12 Å, the nearest two 108° apart) and 9 Pd (4 at 2.80, 4 at 2.82 and 1 at 2.92 Å)", "Ge": "12 Pd (4 at 2.48, 4 at 2.72 and 4 at 3.12 Å) [distorted cuboctahedron]"}, "shortest_distances_of_other_pairs_Å": {"Ge–Ge": 3.85}, "lowest_mixture_of_other_formulas": [{"formula": "Pd21Ge8", "space_group": "I4_1/a", "share_of_atoms": 0.763, "formation_energy_eV_per_atom": -0.468, "structure_is_from": "the Materials Project"}, {"formula": "Pd5Ge", "space_group": "C2/m", "share_of_atoms": 0.237, "formation_energy_eV_per_atom": -0.31, "structure_is_from": "the Materials Project"}], "energy_above_that_mixture_meV_per_atom": 12}, "structure": {"cell": {"a": 5.444, "c": 8.036}, "sites": [["Pd", "4a", 0, 0, 0.25], ["Pd", "8h", 0.1896, 0.6896, 0], ["Ge", "4b", 0, 0.5, 0.25]], "relaxed_in": "r²SCAN", "before_relaxation": {"source": "a calculated one, made by putting other elements into a structure from the Materials Project or the Crystallography Open Database and relaxing it with the learned potential PET-OMat", "space_group": "I4/mcm", "cell": {"a": 5.491, "c": 8.112}, "sites": [["Pd", "4a", 0, 0, 0.25], ["Pd", "8h", 0.1909, 0.6909, 0], ["Ge", "4b", 0, 0.5, 0.25]]}}, "notes_on_the_results": {"notes": ["The crystal lies 21 meV per atom above another structure of this formula, one built by analogy with a form of Pd₃Si, in space group Pnma. That structure has a formation energy of −0.439 eV per atom and 15.2 Å³ per atom, and is listed with 16 atoms in its primitive cell. On its own mesh of k-points, that structure's gap is zero in r²SCAN.", "The relaxed crystal is itself among the listed phases, one built by analogy with a form of Pt₃Ge.", "No lower state came from starting with parallel spins.", "Its electrons could fill whole bands, but these overlap the next by at least 0.86 eV."]}, "run_times": {"relaxation_and_ground_state": ["The learned potential PET-MAD, first guess at the structure, which DFT may not use (8 atoms): 13 s on 4 vCPUs (AMD EPYC).", "r²SCAN single point, 5 runs (8 atoms): from 6 s (7×7×7 k-mesh, light settings) to 13 s (75 k-points, spin-polarised) on 4 vCPUs, summing to 49 s.", "r²SCAN relaxation (8 atoms, 7×7×7 k-mesh, 5 steps): 8 s on 4 vCPUs (AMD EPYC 9R45).", "r²SCAN single point with band energies (8 atoms, 7×7×7 k-mesh, bands at 163 k-points): 12 s on 4 vCPUs (AMD EPYC 9R45).", "Together these used 5.5 vCPU-minutes."]}}